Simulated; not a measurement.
{"formula": "Rb(H2Se)(SeH)", "space_group": "Cmc2_1", "property": "spin–orbit splittings at the band edges", "method": {"name": "r²SCAN with spin–orbit coupling", "program": "dft", "known_error": "In our tests on 11 semiconductors with no atom heavier than tellurium, r²SCAN's split-off energies were typically 5% under the measured ones (in Carrier and Wei, arXiv:cond-mat/0403409), while its gaps are usually too narrow, and its spin splittings have had only one test against measurement (Sakano et al., arXiv:1205.3005)."}, "notes": ["The bands, and so the gap, were made self-consistent with spin–orbit coupling, with no atom moved.", "Coordinates of k are in the reciprocal axes of the conventional cell.", "The remaining notes are on the crystal's structure and ground state.", "The gap in r²SCAN+rVV10 is typically 20 to 30% too narrow, by our tests."], "caution": "The crystal's structure or ground state is in some doubt; see the notes after the results.", "values": {"r²SCAN_gap_without_the_coupling_eV": 3.56, "r²SCAN_gap_with_the_coupling_eV": 3.5, "valence_top_at": "near k = (0.1, 0.98, 0.21)", "conduction_bottom_at": "Γ", "valence_spin_splitting_meV": 20, "conduction_spin_splitting_meV": 0, "conduction_spin_splitting_coefficient_α_eV_Å": 0.12}, "structure": {"cell": {"a": 5.007, "b": 14.324, "c": 7.412}, "sites": [["Rb", "4a", 0, 0.1092, 0], ["H", "4a", 0, 0.473, 0.3736], ["H", "8b", 0.2102, 0.1494, 0.5533], ["Se", "4a", 0, 0.2052, 0.4544], ["Se", "4a", 0, 0.4625, 0.1755]], "relaxed_in": "r²SCAN+rVV10", "starting_structure": "a calculated one, made by putting other elements into a structure from the Materials Project or the Crystallography Open Database and relaxing it with the learned potential PET-OMat"}, "ground_state": {"method": "r²SCAN+rVV10", "program": "dft", "energy_above_hull_meV_per_atom": 29, "magnetic_order": "none"}, "notes_on_the_results": {"notes": ["Without the coupling, neither edge is a threefold level that lies clear of the other bands, so no split-off energy is given.", "Spins at the valence edge: the band's two branches lie 20 meV apart. The edge is a valley away from the k-points at which time reversal makes them meet, so it has no linear coefficient. Of such points the band comes nearest to the edge at the zone-boundary point k = (0, 1, 0), 19 meV lower, near which its branches part by 2αk, with α of 0.10 eV Å along [1 0 0] and next to nothing across it.", "Spins at the conduction edge: the band's two branches lie within 1 meV of each other. Near Γ they part by 2αk, with a linear coefficient α of 0.12 eV Å along [0 1 0], 0.09 along [1 0 0], and next to nothing at right angles to both. The spins circle round the point at right angles to k, in Rashba's pattern. Their component along any one axis makes up at most 63% of their squared length, with each direction of k weighted by its splitting squared. Rashba's pattern makes up 98% of the spins' squared length, with the same weights.", "The remaining notes are on the crystal's structure and ground state.", "The crystal's relaxation moved far from the starting structure."]}, "run_times": {"this_property": ["r²SCAN single point, 2 runs (12 atoms): 10 s (45 k-points) and 33 s (144 k-points) on 4 vCPUs (Intel Xeon).", "r²SCAN single point with band energies, 3 runs (12 atoms, 45 k-points): from 19 s (bands at 7 k-points) to 20 s (bands at 11 k-points) on 4 vCPUs (Intel Xeon), summing to 59 s.", "r²SCAN+SOC single point with band energies (12 atoms, 45 k-points, with a search for the band edges over many further k-points): 57 s on 16 vCPUs (Intel Xeon).", "Together these used 22 vCPU-minutes."]}}